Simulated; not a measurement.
{"material": "amorphous Zn₅₆In₄₄ oxide", "nominal_atomic_percent": {"In": 19.82, "O": 54.95, "Zn": 25.23}, "how_its_cells_were_made": "The learned potential PET-MAD-S 1.6 cooled 6 melts of about 101 atoms (starting temperature 2900 to 3400 K) at 63 to 75 K/ps, with its pressure corrected to DFT's, to 45% of their starting temperature, and then to 300 K in a few ps. VASP, in r²SCAN+rVV10 without spin, then relaxed each glass's atoms and volume at 0 K. Springs kept the hot anions from pairing. So fast a quench leaves more disorder than a real glass has, and the composition may really crystallise or unmix.", "cell": "Number 2 of 6. One cell's values scatter about the glass's.", "atoms_in_the_cell": {"In": 20, "O": 56, "Zn": 26}, "structure": {"method": "A learned potential's quench, last relaxed in r²SCAN+rVV10 by our DFT code.", "cubic_cell_side_angstrom": 10.808, "positions_angstrom": {"In": [[6.03, 3.59, 3.04], [9.2, 5.54, 4.98], [10.57, 9.01, 5.04], [5.24, 0.97, 5.92], [7.77, 9.92, 7.14], [10.66, 2.22, 4.85], [5.67, 8.79, 1.63], [3.65, 0.82, 3.05], [5.46, 1.15, 0.43], [0.6, 5.92, 2.79], [0.2, 5.49, 10.35], [3.31, 3.58, 5.11], [7.72, 0.47, 3.47], [5.4, 9.44, 9.21], [0.35, 10.77, 7.87], [3.01, 7.07, 9.97], [3.64, 3.93, 0.15], [7.5, 3.55, 10.58], [10.57, 0.48, 1.94], [2.55, 10.66, 0.12]], "O": [[7.16, 8.39, 8.54], [8.69, 8.68, 5.85], [0.54, 8.77, 7.22], [4.13, 0.39, 9.69], [10.44, 3.8, 9.22], [4.76, 4.9, 4.23], [5.02, 4.98, 1.44], [4.28, 2.63, 6.98], [0.17, 6.77, 4.78], [4.34, 10.44, 1.48], [7.62, 7.71, 1.11], [3.43, 2.3, 1.48], [7.44, 5.55, 9.95], [9.1, 0.21, 8.35], [9.77, 2.84, 6.63], [9.69, 9.93, 0.63], [4.05, 10.46, 4.79], [9.52, 9.94, 3.37], [2.47, 3.02, 9.38], [3.86, 7.87, 2.77], [10.41, 4.16, 3.92], [3.23, 7.32, 6.04], [10.01, 5.28, 1.34], [0.08, 0.34, 5.76], [2.44, 0.07, 7.26], [2.3, 4.81, 3.32], [8.73, 1.95, 10.49], [9.38, 1.75, 3.21], [5.81, 7.6, 5.43], [4.75, 2.24, 4.23], [9.95, 7.28, 9.8], [5.52, 2.97, 10.17], [6.63, 9.52, 3.3], [5.93, 5.45, 7.27], [4.17, 5.3, 9.34], [1.76, 10.71, 2.09], [1.97, 8.71, 10.61], [1.96, 2.03, 4.27], [1.38, 6.16, 8.63], [4.95, 7.78, 10.76], [1.85, 4.43, 6.43], [0.39, 2.5, 1.34], [7.44, 3.31, 8.05], [9.44, 5.77, 7.1], [7.45, 4.25, 4.84], [2.11, 5.53, 0.53], [6.48, 1.67, 2.2], [3.9, 8.24, 8.38], [6.64, 10.28, 10.75], [5.86, 10.61, 7.48], [7.69, 4.12, 1.81], [0.92, 0.6, 9.78], [1.73, 9.17, 4.49], [8.41, 6.83, 3.56], [0.34, 7.84, 2.03], [7.35, 1.02, 5.49]], "Zn": [[1.75, 6.28, 5.69], [2.61, 4.62, 8.24], [0.02, 4.31, 7.37], [0.13, 8.54, 0.12], [10.54, 7.22, 7.92], [2.53, 8.83, 7.14], [7.74, 5.36, 7.98], [9.08, 2.26, 8.52], [6.12, 5.66, 5.33], [3.25, 1.51, 8.34], [9.12, 8.49, 2.17], [1.85, 3.1, 2.44], [2.08, 0.11, 5.31], [7.37, 8.2, 4.51], [4.15, 8.45, 4.65], [7.8, 2.83, 6.14], [4.91, 7.09, 7.19], [5.7, 6.01, 10.66], [8.44, 0.02, 10.27], [9.55, 3.45, 2.17], [3.88, 5.93, 2.76], [8.03, 7.6, 10.02], [2.02, 8.75, 2.61], [8.14, 5.98, 1.8], [0.69, 2.46, 10.2], [5.45, 3.73, 8.19]]}}, "density": {"method": "The volume that VASP's r²SCAN+rVV10 gave after the learned potential's quench.", "known_error": "It was 4% from the measured density (root mean square) in 45 oxide glasses and dense films.", "g_per_cm3": 6.43}, "thermal_conductivity": {"method": "Calculated by the harmonic theory of Allen and Feldman, in r²SCAN+rVV10 without spin, by our plane-wave PAW DFT code. That relaxed the cell's atoms again at its volume, to 0.003 eV/Å, and found its force constants by perturbation theory, at 500 eV and Γ. They were interpolated to 4×4×4 wavevectors, with the long-ranged forces of the Born charges. A mode's diffusivity sums its couplings to the others by the heat flux, and we gave that sum's delta function a Gaussian's standard deviation of 0.95 meV, which is four spacings of the lower half of the modes. The modes have Bose–Einstein statistics, and the structure is frozen at every temperature. Anharmonicity, the long free paths of sound waves, any electrons' heat and a film's interfaces are left out.", "known_error": "It usually reads low, and it failed its check on films. For about 55 bulk oxide glasses at room temperature, it gave a median 0.8 of the measured value, and 0.65 to 1.1 for eight in ten. About a quarter of those were measured as diffusivities, which we multiplied by our own heat capacities. For 19 oxide and nitride films the median was 0.8 too, but that range was 0.5 to 1.6, and it predicted the changes between one laboratory's films no better than assuming none. In–Zn and In–Ga–Zn oxides read 0.45 to 0.75, and no oxide of Hf or Zr could be checked. Other temperatures are nearly unchecked, and the cold values can be much lower still, as Si₃N₄'s was at 100 K.", "cautions": ["Some of these results are doubtful; see the notes after them."], "at_300_k_w_per_m_k": 0.83, "along_x_y_and_z_at_300_k_w_per_m_k": [0.837, 0.837, 0.815], "by_temperature_w_per_m_k": {"100 K": 0.487, "150 K": 0.629, "200 K": 0.723, "250 K": 0.787, "300 K": 0.83, "400 K": 0.88, "500 K": 0.907, "600 K": 0.922}, "notes_on_the_results": {"cautions": ["In this cell, the Bragg reflections are near or over our limit for a glass, so there may be some crystalline order."]}}, "dielectric_response": {"method": "Perturbation theory in r²SCAN+rVV10 by our DFT code, on a shifted 2×2×2 mesh, with the ions' part from the harmonic modes at Γ. One soft mode can dominate that part in a cell.", "known_error": "These weren't themselves checked against measurements. In 356 oxide cells both constants were a median 2% above those of a method in VASP, whose static constant erred by about 25% against measured oxides. That one was 1.6 to 1.8 times too high for five of nine films with much La or Zr, and only 0.4 to 0.6 of the four highest measured constants, those of Nb₂O₅, SrTa₂O₆, LaLuO₃ and a bismuth borate.", "electronic_dielectric_constant": 4.64, "static_dielectric_constant": 15.7, "mean_born_charges_e": {"In": 3.23, "O": -2.15, "Zn": 2.14}}, "run_times": ["r²SCAN+rVV10 relaxation, perturbation theory with a field and Allen–Feldman sums in our DFT code (102 atoms): 642 s on 16 vCPUs (AMD EPYC)."]}